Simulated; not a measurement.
{"formula": "Pr3GeO5(PO4)", "space_group": "P2_1/c", "property": "refractive index and optical absorption", "method": {"name": "r²SCAN by independent particles, moved to HSE06's gap, without excitons, local fields, phonons or spin–orbit coupling", "program": "our DFT code", "known_error": "We have no test with 4f electrons held in the core, and in our tests on 54 other crystals with direct gaps over 1.2 eV, it missed the refractive index measured below the gap by 3% on average."}, "notes": ["The 4f electrons of Pr are held in the core, so every transition from or to them is missing, and the real crystal can absorb light below these onsets.", "The onsets share the error of HSE06's gap. In our tests on 19 crystals other than halides to which it gave over 6 eV, HSE06 missed the measured gap, mostly an edge of absorption, by 0.65 eV on average, and was usually too narrow.", "The remaining notes are on the crystal's structure and ground state.", "Pr is calculated as trivalent, with its 4f electrons held in the core, so their moment and levels are left out. Its PAW file is pslibrary's, regenerated with an added f projector that was set by agreement with VASP.", "Pr's filled 4f level can really lie above the anions' bands, and narrow the gap greatly.", "The gap in r²SCAN is usually too narrow, unless a real 4f level lies inside it."], "structure": {"cell": {"a": 7.088, "b": 12.533, "c": 9.818, "beta": 116.48}, "sites": [["Pr", "4e", 0.0358, 0.1335, 0.3691], ["Pr", "4e", 0.3625, 0.6105, 0.8749], ["Pr", "4e", 0.3864, 0.1293, 0.1433], ["Ge", "4e", 0.1937, 0.1036, 0.7345], ["P", "4e", 0.2245, 0.665, 0.525], ["O", "4e", -0.0001, 0.1613, 0.1058], ["O", "4e", 0.0623, 0.5748, 0.9145], ["O", "4e", 0.1668, 0.1749, 0.8762], ["O", "4e", 0.2491, 0.746, 0.6526], ["O", "4e", 0.2829, 0.5567, 0.6073], ["O", "4e", 0.291, 0.5264, 0.2785], ["O", "4e", 0.3124, 0.1733, 0.6351], ["O", "4e", 0.3698, 0.0788, 0.3756], ["O", "4e", 0.376, 0.7024, 0.4617]], "relaxed_in": "r²SCAN", "starting_structure": "a measured one from the Crystallography Open Database"}, "values": {"refractive_index_at_long_wavelengths": 1.84, "electronic_permittivity": 3.38, "refractive_index_at_589_nm": 1.86, "refractive_index_at_589_nm_by_polarisation": {"nearly perpendicular to the bc plane": 1.85, "along b": 1.87, "at 7° from c": 1.87}, "birefringence_at_long_wavelengths": 0.017, "birefringence_at_589_nm": 0.018, "abbe_number": 52, "onset_of_direct_absorption_at_1_per_μm_eV": 6.7, "onset_above_band_gap_eV": 0.19, "onset_of_direct_absorption_at_10_per_μm_eV": 6.97, "direct_absorption_at_589_nm_per_μm": 0, "efficiency_of_an_ideal_solar_cell_0.5_μm_thick_by_direct_absorption_percent": 0.0}, "ground_state": {"method": "r²SCAN", "program": "our DFT code", "energy_above_hull_meV_per_atom": 0, "magnetic_order_without_4f_moments": "none"}, "notes_on_the_results": {"notes": ["Every transition is moved up by 1.09 eV, which makes the least direct gap 6.56 eV, as in HSE06. The band gap in HSE06 is 6.51 eV, and without phonons nothing is absorbed between the two.", "The transition across r²SCAN's least direct gap, at Γ, is weak: its Kane energy 2|p|²/m is 0.28 eV, as a mean over polarisations. The first transition at that point whose mean Kane energy is 1 eV or more lies 0.32 eV higher.", "Some polarisation reaches 1 per μm at 6.66 eV, and at 6.77 eV all of them do, a spread of 0.11 eV. The first polarisation lies along b and the last at 31° from a, 90° apart.", "Up to 14 eV, the mean ε₂, smoothed by 0.1 eV, has a peak of 5.3 at 10.0 eV."]}, "run_times": {"this_property": ["Our DFT code, HSE06 single point with band energies (56 atoms, 8 k-points, bands at 6 k-points): 9.3 min on 32 vCPUs (AMD EPYC).", "Our DFT code, r²SCAN single point with independent-particle optics (56 atoms, 24 k-points, 439 bands, k·p interpolation between the k-points): 2.2 min on 16 vCPUs (AMD EPYC).", "Our DFT code, r²SCAN single point with independent-particle optics (56 atoms, 24 k-points, 1 k-point for the optics, 165 empty bands): 51 s on 16 vCPUs (AMD EPYC).", "Together these used 5.8 vCPU-hours."]}}